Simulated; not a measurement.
{"formula": "MgMnIn4Se8", "space_group": "R3m", "property": "band gap", "method": {"name": "HSE06, without phonons or spin–orbit coupling", "program": "dft", "known_error": "In our tests on eight chalcogenides of divalent manganese, HSE06 missed the measured gap by 0.3 eV on average, and was about 1 eV too narrow in the one oxide."}, "notes": ["Whether the gap is direct is judged in the zone of the magnetic cell, which is twice as large as the crystal's primitive cell and folds its bands.", "HSE06 can hold up moments and open a false gap in a compound that is really a metal, as many with one d electron or a mixed valence are.", "HSE06 with spin–orbit coupling isn't set up here for magnets.", "Spin–orbit coupling, which is left out, may change this gap.", "The remaining notes are on the crystal's structure and ground state.", "r²SCAN+rVV10 can give a metal moments that are too large, or that the real one lacks, and can choose the wrong order."], "caution": "The crystal's structure or ground state is in some doubt; see the notes after the results.", "values": {"band_gap_eV": 0.34, "gap_type": "direct", "least_direct_gap_eV": 0.34, "band_gap_with_spin_orbit_eV": null}, "structure": {"cell": {"a": 7.992, "c": 19.365}, "sites": [["Mg", "3a", 0, 0, 0], ["Mn", "3a", 0, 0, 0.3754], ["In", "3a", 0, 0, 0.7613], ["In", "9b", 0.1622, 0.8378, 0.2149], ["Se", "3a", 0, 0, 0.1343], ["Se", "3a", 0, 0, 0.6241], ["Se", "9b", 0.1516, 0.8484, 0.4642], ["Se", "9b", 0.1771, 0.8229, 0.9624]], "relaxed_in": "r²SCAN+rVV10", "starting_structure": "a calculated one from the Alexandria database"}, "ground_state": {"method": "r²SCAN+rVV10", "program": "dft", "energy_above_hull_meV_per_atom": 15, "band_gap_eV": 0.0, "magnetic_order": "antiferromagnetic"}, "notes_on_the_results": {"notes": ["The remaining notes are on the crystal's structure and ground state.", "The ground state's bands, in r²SCAN+rVV10, touch or overlap only slightly, and that functional can close a real gap."]}, "run_times": {"this_property": ["HSE06 single point with band energies, 4 runs (28 atoms, 18 k-points, spin-polarised): from 5.4 min (bands at 7 k-points) to 6.0 min (bands at 9 k-points) on 32 vCPUs (AMD EPYC), summing to 22 min.", "PBEsol+U single point, 2 runs (28 atoms, 4 k-points, spin-polarised): 17 to 23 s each on 4 vCPUs (AMD EPYC).", "PBEsol+U search for the lowest filling of the orbitals (28 atoms, 4 k-points, spin-polarised, light settings): 29 s on 4 vCPUs (AMD EPYC).", "Together these used 12 vCPU-hours."]}}